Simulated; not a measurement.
{"formula": "La4YBi5", "space_group": "I4/m", "property": "orbital make-up of the electronic states", "method": {"name": "r²SCAN+rVV10, with Löwdin's projections of the states", "program": "our DFT code", "known_error": "In our tests on 61 crystals, our DFT code and VASP agreed within 0.05 eV on a centre and 1 point on a share nine times in ten, but another choice of orbitals often changes a share by 10 to 60% of itself, and typically moves a centre by 0.1 eV, or by 0.3 for an early metal's d and 0.7 for a metal's p."}, "notes": ["Our DFT code projects the states on free atoms' orbitals, made orthogonal by Löwdin's method, and our own script averages over energy, so counts and shares are approximate.", "A shell's centre is the mean energy of the middle 80% of its filled states, over all its element's atoms, and its marks are the means around their 10% and 90% points. Its count includes its share of the bonds, so a formally empty shell has one too.", "Energies are from the Fermi level, and states are counted down to −12 eV, or −17 for La 5d, Y 4d, Bi 6s and Bi 6p. A shell may have gaps between its marks, so its centre is a mean and needn't be a level. Weight in a distant band can pull a mark far out, and the centre too.", "Densities of states are of both spins, and are converged to about 5%, except beside narrow peaks and in dips. Those at the Fermi level are averaged over about 0.1 eV, so beside a steep edge they take in its tail.", "The rest of the states lies in shells that aren't named, such as most elements' outer s, or in no orbital, as between the atoms. Most metals' empty p shells aren't projected on, so their neighbours' counts and shares take in part of that weight.", "The d shells of La and Y are wide enough to take in part of the neighbours' states, so their weight in the filled states and at the Fermi level can be too high.", "The f shell of La is empty in the free atom, so its count is mixed in from other states, and its weight in the filled states and at the Fermi level depends much on the projection.", "These states are calculated without spin–orbit coupling, which would split Bi 6p."], "values": {"filled_shells": {"La 5d": {"electrons_per_atom": 1.9, "centre_eV": null, "lower_mark_eV": null, "upper_mark_eV": -1.0}, "La 4f": {"electrons_per_atom": 0.2, "centre_eV": -1.2, "lower_mark_eV": -3.6, "upper_mark_eV": -0.4}, "Y 4d": {"electrons_per_atom": 1.8, "centre_eV": null, "lower_mark_eV": null, "upper_mark_eV": -1.0}, "Bi 6s": {"electrons_per_atom": 1.6, "centre_eV": -10.32, "lower_mark_eV": -10.6, "upper_mark_eV": -10.1}, "Bi 6p": {"electrons_per_atom": 3.8, "centre_eV": -1.8, "lower_mark_eV": -2.9, "upper_mark_eV": -0.9}}, "states_at_the_fermi_level_per_eV_per_atom": 0.088, "mean_states_per_eV_per_atom_in_ranges_from_the_fermi_level": {"−1.5 to 0 eV": 0.68, "−0.3 to 0 eV": 0.087, "0 to 0.3 eV": 0.1, "0 to 1.5 eV": 0.4}, "shares_at_the_fermi_level_percent": {"La 5d": 41, "Bi 6p": 38, "La 4f": 10, "Y 4d": 8, "the rest": 2}, "states_at_the_fermi_level_per_eV_per_atom_of_its_element": {"La 5d": 0.09, "La 4f": 0.023, "Y 4d": 0.073, "Bi 6s": 0.0, "Bi 6p": 0.066}}, "structure": {"cell": {"a": 10.371, "c": 6.57}, "sites": [["La", "8h", 0.1999, 0.4025, 0], ["Y", "2a", 0, 0, 0], ["Bi", "2b", 0, 0, 0.5], ["Bi", "8h", 0.0983, 0.7067, 0]], "relaxed_in": "r²SCAN+rVV10", "starting_structure": "a calculated one from the Alexandria database"}, "ground_state": {"method": "r²SCAN+rVV10", "program": "our DFT code", "energy_above_hull_meV_per_atom": 11, "magnetic_order": "none"}, "notes_on_the_results": {"notes": ["Part of La 5d lies far down, among the s bands, which pull its lower mark down to −7.4 eV, and can pull its centre too, which comes out at −2.01 eV, so neither is given as a value.", "Part of Y 4d lies far down, among the s bands, which pull its lower mark down to −6.8 eV, and can pull its centre too, which comes out at −1.83 eV, so neither is given as a value.", "Within 1.5 eV of the Fermi level the density of states, per eV and atom and averaged over about 0.1 eV, is highest (1.95) at the lower end of that range. Within 1.5 eV of the Fermi level it is lowest (0.077) at −0.05 eV.", "The remaining notes are on the crystal's structure and ground state.", "Spin–orbit coupling takes the ground state's density of states at the Fermi level from 0.09 to 0.17 per eV per atom."]}, "run_times": {"this_property": ["Our DFT code, r²SCAN+rVV10 single point with density of states (10 atoms, 7×7×7 k-mesh, 12×12×12 k-mesh for the density of states): 64 s on 16 vCPUs (AMD EPYC)."]}}